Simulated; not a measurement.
{"formula": "K3CuSn4", "space_group": "Pmmn", "property": "Mössbauer parameters", "of": {"nucleus": "119Sn"}, "method": {"name": "r²SCAN", "program": "dft", "known_error": "In our tests its isomer shifts missed 27 measured ones by 0.12 mm/s on average, and its splittings were typically a quarter off, and too large for tin(II)."}, "notes": ["The parameters are for atoms at rest. Velocities are for the γ ray of 23.87 keV. The splitting has the sign of eQVzz, for the excited level's tabulated quadrupole moment Q of −132 mb (Stone, IAEA, INDC(NDS)-0833, 2021). A site's number counts its element's sites in the structure's order.", "The isomer shift is against CaSnO₃ or SnO₂, from the density at the nucleus by a straight line that is fitted to the measured shifts of 27 sites. How well it ranks similar crystals hasn't been tested.", "Spin–orbit coupling is left out, which can move the gradients at and beside Sn. In our tests it moved some heavy elements' by next to nothing, and Bi's in Bi₂Se₃ by over half.", "The remaining notes are on the crystal's structure and ground state.", "In an intermetallic compound, boride, carbide or silicide of a transition metal, the gap in r²SCAN can be too wide as well as too narrow."], "values": {"sites": {"Sn1": {"isomer_shift_mm_per_s": 2.28, "quadrupole_splitting_mm_per_s": 0.62, "Vzz_1e21_V_per_m2": -7.3, "asymmetry": 0.36, "Vzz_axis": "at 26° to its shortest bond (to Cu)"}, "Sn2": {"isomer_shift_mm_per_s": 2.3, "quadrupole_splitting_mm_per_s": -0.66, "Vzz_1e21_V_per_m2": 7.24, "asymmetry": 0.79, "Vzz_axis": "at 71° to its shortest bond (to Cu)"}}, "mean_isomer_shift_mm_per_s": 2.29}, "structure": {"origin_choice": 2, "cell": {"a": 7.041, "b": 12.676, "c": 6.352}, "sites": [["K", "2a", 0.25, 0.25, 0.0506], ["K", "4e", 0.25, 0.0074, 0.6617], ["Cu", "2b", 0.25, 0.75, 0.8124], ["Sn", "4e", 0.25, 0.6302, 0.1555], ["Sn", "4f", 0.5325, 0.25, 0.5301]], "relaxed_in": "r²SCAN", "starting_structure": "a calculated one from the Alexandria database"}, "ground_state": {"method": "r²SCAN", "program": "dft", "energy_above_hull_meV_per_atom": 2, "magnetic_order": "none"}, "notes_on_the_results": {"notes": ["By Löwdin's projections, Sn1's valence shell holds 1.62 s and 2.92 p electrons, of which the p orbital along the axis of Vzz holds 1.02 electrons, and the two across it 0.95 each on average; Sn2's valence shell holds 1.63 s and 2.96 p electrons, of which the p orbital along the axis of Vzz holds 0.89 electrons, and the two across it 1.04 each on average. These counts move charge from anions to cations, so they compare only between sites with like neighbours, and to about 0.03 electron. In our tests an imbalance of under 0.2 electron followed the gradient poorly. In a few test crystals an s electron was worth about +3.6 mm/s of shift, and a p electron −0.4."]}, "run_times": {"this_property": ["r²SCAN single point with electric field gradients (16 atoms, 72 k-points): 64 s on 4 vCPUs (Intel Xeon).", "r²SCAN single point (16 atoms, 72 k-points): 1.7 min on 4 vCPUs (Intel Xeon).", "Together these used 11 vCPU-minutes."]}}